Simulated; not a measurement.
{"formula": "Pt3Cu4", "space_group": "R3", "property": "relaxed structure and formation energy", "method": {"name": "r²SCAN", "program": "dft", "known_error": "On alloys and other crystals with few anions or none in our tests, it missed measured formation enthalpies by 0.05 eV per atom and volumes by 1.5% on average. Its competing phases and elements may have used any of our builds. Put on one zero, their energies agreed within 0.13 meV per atom in nine of ten, but about one magnetic run in fifty ended in another state."}, "notes": ["A learned potential took the relaxation's first steps, and DFT finished it. No distortion of lower symmetry was looked for, except any that an order of spins or orbitals brings, so the crystal may be unstable against one.", "The values with spin–orbit coupling rest on a further run, with no atom moved. All the others leave it out.", "The hull is built from a list of measured and predicted phases of these elements, in the same method. Most of those were relaxed by a learned potential and then loosely by DFT, which in a few left the potential's cell as it was.", "In our tests the cohesive energies of 22 transition metals missed by 0.4 eV per atom on average, and a compound carries its elements' errors in proportion.", "The states at the Fermi level are averaged over about 0.1 eV.", "A label such as Cu1 counts that element's sites, in the structure's order.", "The formation energy is relative to fcc Pt and fcc Cu."], "values": {"formation_energy_eV_per_atom": -0.121, "energy_above_hull_meV_per_atom": 56, "cohesive_energy_eV_per_atom": 4.78, "band_gap_eV": 0.0, "states_at_fermi_level_per_eV_per_atom": 0.53, "unenhanced_sommerfeld_coefficient_mJ_per_K2_per_mol_of_atoms": 1.25, "density_g_per_cm3": 14.94, "volume_Å3_per_atom": 13.33, "magnetic_order": "none", "formation_energy_with_spin_orbit_eV_per_atom": -0.113, "band_gap_with_spin_orbit_eV": 0.0, "states_at_fermi_level_with_spin_orbit_per_eV_per_atom": 0.56, "dimensions_of_bonding": 3, "is_polar": true, "nearest_neighbours_Å": {"Cu–Cu": 2.61, "Pt–Cu": 2.61}, "neighbours": {"Pt": "8 Cu at 2.61 to 2.71 Å and 4 Pt (2 at 2.66 and 2 at 2.71 Å) [cuboctahedron]", "Cu1": "6 Pt (3 at 2.61 and 3 at 2.71 Å) and 6 Cu (3 at 2.63 and 3 at 2.68 Å) [cuboctahedron]", "Cu2": "6 Cu at 2.61 to 2.69 Å and 6 Pt at 2.64 to 2.70 Å [cuboctahedron]"}, "lowest_mixture_of_other_formulas": [{"formula": "PtCu", "space_group": "R-3m", "share_of_atoms": 0.714, "formation_energy_eV_per_atom": -0.184, "structure_is_from": "the Materials Project"}, {"formula": "PtCu3", "space_group": "Pm-3m", "share_of_atoms": 0.286, "formation_energy_eV_per_atom": -0.158, "structure_is_from": "the Materials Project"}], "energy_above_that_mixture_meV_per_atom": 56}, "structure": {"cell": {"a": 7.019, "c": 6.559}, "sites": [["Pt", "9b", 0.054, 0.8089, 0], ["Cu", "3a", 0, 0, 0.3363], ["Cu", "9b", 0.1456, 0.4327, 0.3318]], "relaxed_in": "r²SCAN", "before_relaxation": {"source": "a calculated one from the Alexandria database", "space_group": "R3", "cell": {"a": 7.099, "c": 6.632}, "sites": [["Pt", "9b", 0.0525, 0.8081, 0], ["Cu", "3a", 0, 0, 0.3351], ["Cu", "9b", 0.145, 0.4316, 0.3322]]}}, "notes_on_the_results": {"notes": ["Another structure of this formula, one from Alexandria in space group R-3, lies 15 meV per atom below the crystal. That structure has a formation energy of −0.137 eV per atom and 13.1 Å³ per atom, and is listed with 14 atoms in its primitive cell. On its own mesh of k-points, that structure's gap is zero in r²SCAN.", "No lower state came from starting with parallel or opposed spins."]}, "run_times": {"relaxation_and_ground_state": ["The learned potential PET-MAD, first guess at the structure, which DFT may not use (7 atoms): 12 s on 4 vCPUs (AMD EPYC).", "r²SCAN single point, 8 runs (7 atoms): from 17 s (100 k-points, spin-polarised) to 52 s (1,152 k-points) on 4 vCPUs (Intel Xeon), summing to 3.2 min.", "r²SCAN single point, 5 runs (spin-polarised, light settings): from 9 s (7 atoms, 325 k-points) to 53 s (14 atoms, 175 k-points) on 16 vCPUs, summing to 2.0 min.", "r²SCAN relaxation (7 atoms, 8×8×8 k-mesh, 5 steps): 6 s on 16 vCPUs (AMD EPYC).", "r²SCAN single point with band energies (7 atoms, 540 k-points, bands at 438 k-points): 13 s on 16 vCPUs (AMD EPYC).", "r²SCAN single point with density of states (7 atoms, 176 k-points, 1,408-point k-mesh for the density of states): 30 s on 4 vCPUs (Intel Xeon).", "r²SCAN+SOC single point with density of states (7 atoms, 176 k-points, 1,408-point k-mesh for the density of states): 21 s on 16 vCPUs (AMD EPYC).", "Together these used 58 vCPU-minutes."]}}